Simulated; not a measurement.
{"formula": "ScPdAl2", "space_group": "Cmcm", "property": "electric field gradients and quadrupole couplings", "method": {"name": "r²SCAN", "program": "our DFT code", "known_error": "In our tests on 74 crystals, 83 quadrupole couplings of various elements lay typically 10% from the measured ones, and within 25% four times in five, though small ones can be far off."}, "notes": ["The gradients are for atoms at rest. Vzz is the tensor's principal value of largest size. A coupling is the size of eQVzz/h, for the isotope's tabulated quadrupole moment Q (Stone, IAEA, INDC(NDS)-0833, 2021).", "The gradient at Pd is what is left of large parts that cancel. In our repeats of gradients over 0.3 × 10²¹ V/m² that passed our other checks, our DFT code's and VASP's sizes differed by over a quarter at 3 of 36 sites of Pd and 12 of 55 of Pt."], "caution": "Some of these results are doubtful; see the notes after them.", "values": {"sites": {"Sc": {"Vzz_1e21_V_per_m2": -2.66, "asymmetry": 0.89, "isotope": "45Sc", "quadrupole_coupling_size_MHz": 14.2, "highest_NQR_line_MHz": 2.78}, "Pd": {"Vzz_1e21_V_per_m2": 4.06, "asymmetry": 0.38, "isotope": "105Pd", "quadrupole_coupling_size_MHz": 64.7, "highest_NQR_line_MHz": 18.9}, "Al": {"Vzz_1e21_V_per_m2": 1.39, "asymmetry": 0.21, "Vzz_axis": "along b", "isotope": "27Al", "quadrupole_coupling_size_MHz": 4.93, "highest_NQR_line_MHz": 1.47}}}, "structure": {"cell": {"a": 4.197, "b": 9.749, "c": 6.744}, "sites": [["Sc", "4c", 0, 0.0729, 0.25], ["Pd", "4c", 0, 0.7929, 0.25], ["Al", "8f", 0, 0.3615, 0.0502]], "relaxed_in": "r²SCAN", "starting_structure": "a calculated one from the Alexandria database"}, "ground_state": {"method": "r²SCAN", "program": "our DFT code", "energy_above_hull_meV_per_atom": 0, "magnetic_order": "none"}, "notes_on_the_results": {"notes": ["By Löwdin's projections, Al's p orbital along the axis of Vzz holds 0.76 electrons, and the two across it 0.85 each on average. These counts move charge from anions to cations, so they compare only between sites with like neighbours, and to about 0.03 electron. In our tests an imbalance of under 0.2 electron followed the gradient poorly.", "At Sc and Pd, a coarser mesh of k-points may change the gradient by up to a quarter, or by 0.04 × 10²¹ V/m² where it is small.", "Where the asymmetry is near 1, Vzz's sign and axis say little."]}, "run_times": {"this_property": ["Our DFT code, r²SCAN single point with electric field gradients, 2 runs (8 atoms): 11 s (1,350 k-points) and 17 s (2,880 k-points) on 16 vCPUs (AMD EPYC).", "Our DFT code, r²SCAN single point (8 atoms, 600 k-points): 21 s on 4 vCPUs (AMD EPYC).", "Together these used 8.9 vCPU-minutes."]}}